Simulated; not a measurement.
{"series": "A free film of a compound in the phase tetragonal (P4₂/nmc) with (101) faces, 5 layers of cations thick, at its crystal's own lattice, with 1 × (HCl taken up) on each face of the cell", "what_changes": "the compound", "about": "These values are gathered from the members' own records, and the series may have further members that aren't given here. A pair of members is compared in the methods that have both. The methods disagree on it if two put it in opposite orders, each by more than any stated margin, and it's otherwise too close to tell if one is within that margin. Signs are counted likewise. A percentage is null where the mean size is within the margin. Agreement between methods doesn't show that they're right.", "quantities": [{"quantity": "the mean surface energy of its two faces, against free HCl at 0 K, in J/m²", "methods_and_checks": ["Single points, in VASP unless another code is named, on r²SCAN+rVV10 structures that the learned potential PET-MAD searched, at 0 K with static nuclei. One-shot HSE06 is HSE06's energy and levels on r²SCAN+rVV10's orbitals, without self-consistency. It hasn't been checked against measurements. A search with twice the effort, from another seed, found a lower form, by over 0.02 J/m², in 3 of 34 films with an ending or moved ions that keep their phase. The largest gain was 0.09 J/m², or 8% of their mean surface energy. The records give the forms so found, but a film with no such start may have missed as much."], "members": [{"member": "HfO2", "note": "The bare film that its change counts from is only metastable, 0.09 J/m² over one that has left the phase, in r²SCAN+rVV10.", "r²SCAN+rVV10": 0.77, "r²SCAN": 0.579, "PBEsol": 0.538, "LDA": 0.662, "one-shot HSE06": 0.495}, {"member": "ZrO2", "r²SCAN+rVV10": 0.727, "r²SCAN": 0.551, "PBEsol": 0.536, "LDA": 0.66, "one-shot HSE06": 0.499}, {"member": "Hf0.5Zr0.5O2", "note": "The bare film that its change counts from is only metastable, 0.03 J/m² over one that has left the phase, in r²SCAN+rVV10.", "r²SCAN+rVV10": 0.743, "r²SCAN": 0.56, "PBEsol": 0.534, "LDA": 0.657, "one-shot HSE06": 0.492}], "agreement": {"margin": 0.02, "all methods": {"on_each_member's_sign": {"agree": 3, "disagree": 0}, "on_each_pair's_order": {"agree": 0, "disagree": 0, "too_close_to_tell": 3}}, "r²SCAN against r²SCAN+rVV10": {"on_each_member's_sign": {"agree": 3, "disagree": 0}, "on_each_pair's_order": {"agree": 1, "disagree": 0, "too_close_to_tell": 2}, "mean_difference": -0.183, "mean_absolute_difference_as_percent_of_the_mean_size": 24.6, "mean_absolute_difference_in_changes_between_members_as_percent_of_their_mean_size": 34.9}, "PBEsol against r²SCAN+rVV10": {"on_each_member's_sign": {"agree": 3, "disagree": 0}, "on_each_pair's_order": {"agree": 0, "disagree": 0, "too_close_to_tell": 3}, "mean_difference": -0.211, "mean_absolute_difference_as_percent_of_the_mean_size": 28.2, "mean_absolute_difference_in_changes_between_members_as_percent_of_their_mean_size": 95.3}, "LDA against r²SCAN+rVV10": {"on_each_member's_sign": {"agree": 3, "disagree": 0}, "on_each_pair's_order": {"agree": 0, "disagree": 0, "too_close_to_tell": 3}, "mean_difference": -0.087, "mean_absolute_difference_as_percent_of_the_mean_size": 11.7, "mean_absolute_difference_in_changes_between_members_as_percent_of_their_mean_size": 95.3}, "one-shot HSE06 against r²SCAN+rVV10": {"on_each_member's_sign": {"agree": 3, "disagree": 0}, "on_each_pair's_order": {"agree": 0, "disagree": 0, "too_close_to_tell": 3}, "mean_difference": -0.251, "mean_absolute_difference_as_percent_of_the_mean_size": 33.7, "mean_absolute_difference_in_changes_between_members_as_percent_of_their_mean_size": 109.3}}}, {"quantity": "the film's energy over the compound's usual crystal, against free HCl at 0 K, in meV per cation", "methods_and_checks": ["Single points, in VASP unless another code is named, on r²SCAN+rVV10 structures that the learned potential PET-MAD searched, at 0 K with static nuclei. One-shot HSE06 is HSE06's energy and levels on r²SCAN+rVV10's orbitals, without self-consistency. It hasn't been checked against measurements. A search with twice the effort, from another seed, found a lower form, by over 0.02 J/m², in 3 of 34 films with an ending or moved ions that keep their phase. The largest gain was 0.09 J/m², or 8% of their mean surface energy. The records give the forms so found, but a film with no such start may have missed as much."], "members": [{"member": "HfO2", "note": "The bare film that its change counts from is only metastable, 0.09 J/m² over one that has left the phase, in r²SCAN+rVV10.", "r²SCAN+rVV10": 342.7, "r²SCAN": 309.0, "PBEsol": 285.1, "LDA": 299.3, "one-shot HSE06": 293.5}, {"member": "ZrO2", "r²SCAN+rVV10": 267.2, "r²SCAN": 236.2, "PBEsol": 230.7, "LDA": 242.0, "one-shot HSE06": 238.1}, {"member": "Hf0.5Zr0.5O2", "note": "The bare film that its change counts from is only metastable, 0.03 J/m² over one that has left the phase, in r²SCAN+rVV10.", "r²SCAN+rVV10": 303.9, "r²SCAN": 271.7, "PBEsol": 257.0, "LDA": 269.5, "one-shot HSE06": 264.3}], "agreement": {"margin": 3.0, "all methods": {"on_each_member's_sign": {"agree": 3, "disagree": 0}, "on_each_pair's_order": {"agree": 3, "disagree": 0}}, "r²SCAN against r²SCAN+rVV10": {"on_each_member's_sign": {"agree": 3, "disagree": 0}, "on_each_pair's_order": {"agree": 3, "disagree": 0}, "mean_difference": -32.3, "mean_absolute_difference_as_percent_of_the_mean_size": 10.6, "mean_absolute_difference_in_changes_between_members_as_percent_of_their_mean_size": 3.6}, "PBEsol against r²SCAN+rVV10": {"on_each_member's_sign": {"agree": 3, "disagree": 0}, "on_each_pair's_order": {"agree": 3, "disagree": 0}, "mean_difference": -47.0, "mean_absolute_difference_as_percent_of_the_mean_size": 15.4, "mean_absolute_difference_in_changes_between_members_as_percent_of_their_mean_size": 27.9}, "LDA against r²SCAN+rVV10": {"on_each_member's_sign": {"agree": 3, "disagree": 0}, "on_each_pair's_order": {"agree": 3, "disagree": 0}, "mean_difference": -34.3, "mean_absolute_difference_as_percent_of_the_mean_size": 11.3, "mean_absolute_difference_in_changes_between_members_as_percent_of_their_mean_size": 24.1}, "one-shot HSE06 against r²SCAN+rVV10": {"on_each_member's_sign": {"agree": 3, "disagree": 0}, "on_each_pair's_order": {"agree": 3, "disagree": 0}, "mean_difference": -39.3, "mean_absolute_difference_as_percent_of_the_mean_size": 12.9, "mean_absolute_difference_in_changes_between_members_as_percent_of_their_mean_size": 26.6}}}, {"quantity": "the film's gap, in eV", "methods_and_checks": ["Single points, in VASP unless another code is named, on r²SCAN+rVV10 structures that the learned potential PET-MAD searched, at 0 K with static nuclei. One-shot HSE06 is HSE06's energy and levels on r²SCAN+rVV10's orbitals, without self-consistency. The crystals' ionisation energies in HSE06, one-shot or self-consistent, against 9 from photoemission on oxides and GaN: 7% off on average (our mark is 10%), and 3 are too large in size; the changes between them are 71% off (mark 50%), and 24 of 27 go the right way. This missed our marks. A search with twice the effort, from another seed, found a lower form, by over 0.02 J/m², in 3 of 34 films with an ending or moved ions that keep their phase. The largest gain was 0.09 J/m², or 8% of their mean surface energy. The records give the forms so found, but a film with no such start may have missed as much. With hydrogen on the faces, the levels depend on which of several nearly tied arrangements is lowest. In 33 of our first 94 watered films with several forms, those within 0.1 eV of each other differed by over 0.5 eV in the vacuum's step, and by up to 1.9 eV, or 30% of an ionisation energy. One-shot gaps are wider than self-consistent ones by 10% in TiO2, 32% in CeO2, and within 5% of them in our other compounds that had both."], "members": [{"member": "HfO2", "note": "The bare film that its change counts from is only metastable, 0.09 J/m² over one that has left the phase, in r²SCAN+rVV10.", "r²SCAN+rVV10": 4.78, "one-shot HSE06": 5.96}, {"member": "ZrO2", "r²SCAN+rVV10": 4.25, "one-shot HSE06": 5.43}, {"member": "Hf0.5Zr0.5O2", "note": "The bare film that its change counts from is only metastable, 0.03 J/m² over one that has left the phase, in r²SCAN+rVV10.", "r²SCAN+rVV10": 4.4, "one-shot HSE06": 5.57}], "agreement": {"margin": 0.05, "one-shot HSE06 against r²SCAN+rVV10": {"on_each_member's_sign": {"agree": 3, "disagree": 0}, "on_each_pair's_order": {"agree": 3, "disagree": 0}, "mean_difference": 1.18, "mean_absolute_difference_as_percent_of_the_mean_size": 26.3, "mean_absolute_difference_in_changes_between_members_as_percent_of_their_mean_size": 1.9}}}, {"quantity": "the crystal's ionisation energy through the film's faces, as their mean, in eV", "methods_and_checks": ["Single points, in VASP unless another code is named, on r²SCAN+rVV10 structures that the learned potential PET-MAD searched, at 0 K with static nuclei. One-shot HSE06 is HSE06's energy and levels on r²SCAN+rVV10's orbitals, without self-consistency. The crystals' ionisation energies in HSE06, one-shot or self-consistent, against 9 from photoemission on oxides and GaN: 7% off on average (our mark is 10%), and 3 are too large in size; the changes between them are 71% off (mark 50%), and 24 of 27 go the right way. This missed our marks. A search with twice the effort, from another seed, found a lower form, by over 0.02 J/m², in 3 of 34 films with an ending or moved ions that keep their phase. The largest gain was 0.09 J/m², or 8% of their mean surface energy. The records give the forms so found, but a film with no such start may have missed as much. With hydrogen on the faces, the levels depend on which of several nearly tied arrangements is lowest. In 33 of our first 94 watered films with several forms, those within 0.1 eV of each other differed by over 0.5 eV in the vacuum's step, and by up to 1.9 eV, or 30% of an ionisation energy. One-shot gaps are wider than self-consistent ones by 10% in TiO2, 32% in CeO2, and within 5% of them in our other compounds that had both."], "members": [{"member": "HfO2", "note": "The bare film that its change counts from is only metastable, 0.09 J/m² over one that has left the phase, in r²SCAN+rVV10.", "r²SCAN+rVV10": 8.13, "one-shot HSE06": 8.84}, {"member": "ZrO2", "r²SCAN+rVV10": 8.14, "one-shot HSE06": 8.86}, {"member": "Hf0.5Zr0.5O2", "note": "The bare film that its change counts from is only metastable, 0.03 J/m² over one that has left the phase, in r²SCAN+rVV10.", "r²SCAN+rVV10": 8.14, "one-shot HSE06": 8.84}], "agreement": {"margin": 0.05, "one-shot HSE06 against r²SCAN+rVV10": {"on_each_member's_sign": {"agree": 3, "disagree": 0}, "on_each_pair's_order": {"agree": 0, "disagree": 0, "too_close_to_tell": 3}, "mean_difference": 0.71, "mean_absolute_difference_as_percent_of_the_mean_size": 8.7, "mean_absolute_difference_in_changes_between_members_as_percent_of_their_mean_size": null}}}, {"quantity": "the energy of the change from the bare film, against free HCl at 0 K, in eV for each (HCl taken up)", "methods_and_checks": ["Single points, in VASP unless another code is named, on r²SCAN+rVV10 structures that the learned potential PET-MAD searched, at 0 K with static nuclei. One-shot HSE06 is HSE06's energy and levels on r²SCAN+rVV10's orbitals, without self-consistency. It hasn't been checked against measurements. A search with twice the effort, from another seed, found a lower form, by over 0.02 J/m², in 3 of 34 films with an ending or moved ions that keep their phase. The largest gain was 0.09 J/m², or 8% of their mean surface energy. The records give the forms so found, but a film with no such start may have missed as much."], "members": [{"member": "HfO2", "note": "The bare film that its change counts from is only metastable, 0.09 J/m² over one that has left the phase, in r²SCAN+rVV10.", "r²SCAN+rVV10": -2.195, "r²SCAN": -2.056, "PBEsol": -1.962, "LDA": -2.275, "one-shot HSE06": -1.976}, {"member": "ZrO2", "r²SCAN+rVV10": -2.083, "r²SCAN": -1.951, "PBEsol": -1.86, "LDA": -2.132, "one-shot HSE06": -1.876}, {"member": "Hf0.5Zr0.5O2", "note": "The bare film that its change counts from is only metastable, 0.03 J/m² over one that has left the phase, in r²SCAN+rVV10.", "r²SCAN+rVV10": -2.151, "r²SCAN": -2.015, "PBEsol": -1.921, "LDA": -2.214, "one-shot HSE06": -1.936}], "agreement": {"margin": 0.03, "all methods": {"on_each_member's_sign": {"agree": 3, "disagree": 0}, "on_each_pair's_order": {"agree": 3, "disagree": 0}}, "r²SCAN against r²SCAN+rVV10": {"on_each_member's_sign": {"agree": 3, "disagree": 0}, "on_each_pair's_order": {"agree": 3, "disagree": 0}, "mean_difference": 0.136, "mean_absolute_difference_as_percent_of_the_mean_size": 6.3, "mean_absolute_difference_in_changes_between_members_as_percent_of_their_mean_size": 6.2}, "PBEsol against r²SCAN+rVV10": {"on_each_member's_sign": {"agree": 3, "disagree": 0}, "on_each_pair's_order": {"agree": 3, "disagree": 0}, "mean_difference": 0.229, "mean_absolute_difference_as_percent_of_the_mean_size": 10.7, "mean_absolute_difference_in_changes_between_members_as_percent_of_their_mean_size": 8.9}, "LDA against r²SCAN+rVV10": {"on_each_member's_sign": {"agree": 3, "disagree": 0}, "on_each_pair's_order": {"agree": 3, "disagree": 0}, "mean_difference": -0.064, "mean_absolute_difference_as_percent_of_the_mean_size": 3.0, "mean_absolute_difference_in_changes_between_members_as_percent_of_their_mean_size": 27.7}, "one-shot HSE06 against r²SCAN+rVV10": {"on_each_member's_sign": {"agree": 3, "disagree": 0}, "on_each_pair's_order": {"agree": 3, "disagree": 0}, "mean_difference": 0.214, "mean_absolute_difference_as_percent_of_the_mean_size": 10.0, "mean_absolute_difference_in_changes_between_members_as_percent_of_their_mean_size": 10.7}}}, {"quantity": "the mean surface stress, in N/m", "methods_and_checks": ["Single points, in VASP unless another code is named, on r²SCAN+rVV10 structures that the learned potential PET-MAD searched, at 0 K with static nuclei. One-shot HSE06 is HSE06's energy and levels on r²SCAN+rVV10's orbitals, without self-consistency. It hasn't been checked against measurements. A search with twice the effort, from another seed, found a lower form, by over 0.02 J/m², in 3 of 34 films with an ending or moved ions that keep their phase. The largest gain was 0.09 J/m², or 8% of their mean surface energy. The records give the forms so found, but a film with no such start may have missed as much."], "members": [{"member": "HfO2", "note": "The bare film that its change counts from is only metastable, 0.09 J/m² over one that has left the phase, in r²SCAN+rVV10.", "r²SCAN+rVV10": 3.08}, {"member": "ZrO2", "r²SCAN+rVV10": 3.24}, {"member": "Hf0.5Zr0.5O2", "note": "The bare film that its change counts from is only metastable, 0.03 J/m² over one that has left the phase, in r²SCAN+rVV10.", "r²SCAN+rVV10": 3.17}]}]}